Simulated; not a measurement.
{"material": "amorphous SiO₂/largely crystalline HfO₂ with an oxide layer of 50% Ca and 50% Ga", "family": "dipole layers between amorphous silica and largely crystalline hafnia", "design": {"dopant": "Ca", "codopant": "Ga", "share": 50}, "added_cations_1e14_per_cm2": {"Ca": 3.63, "Ga": 3.63}, "method": "Learned potentials made this structure. NEP89 quenched the two films, and PET-MAD relaxed them, and then, with every mass set to 25 u, melted the middle of the stack at 5000 K, held it at 3200 K for 4.5 ps, cooled it to 1400 K in 9 ps and then to 100 K, and relaxed it. r²SCAN at 500 eV (PAW, Γ point, dipole correction) then relaxed it for up to 12 steps, towards 0.12 eV/Å. Atoms tagged 0 stayed where the potentials put them, and those tagged 2 moved as one body. The undoped stacks' and crystalline oxides' values were calculated beforehand in the DFT code, with the same PAW files. A threshold shift is the vacuum step of a blank, which is the same stack with a layer of HfO₂, less this stack's.", "check_against_measurements": "This method missed its check: for six elements, differences between mean shifts were 0.32 V off, where 0.25 was allowed and predicting no change gives 0.44. That supports a large change's direction, and not its size. The other quantities are unchecked. No measured shift was compared for Ca. No measured shift was compared for Ga.", "limits": "There is no silicon channel, gate metal or fixed charge, and the layer was put at the interface by hand. The potentials have no explicit long-range electrostatics. PET-MAD's energies favour large dipoles more than r²SCAN's do, so it probably exaggerates differences between layers. The slab's free faces can set its gap. The melt's height is fixed by an assumed volume for each oxide, which the added thickness mostly repeats.", "note": "This is one small glass. Its step scatters from glass to glass by 0.6 to 1.2 V, depending on the layer, so only the mean of many is a prediction. A state's shares are as the DFT code divides it among the atoms, and another division would give other shares.", "zero_of_the_shifts": "The blank only adds HfO₂ to HfO₂, which should shift nothing, yet its vacuum step lies 0.26 ± 0.05 V from that of the stack with no layer, for an unknown cause. So the zero of these shifts is unsure by about that much, and those from the blank were mostly more negative than the measured ones.", "threshold_shift_of_all_cells_V": {"mean": -0.454, "standard_error": 0.081, "cells": 127, "mean_from_the_stack_with_no_layer": -0.193}, "r2SCAN": {"vacuum_step_hafnia_less_silica_eV": -1.758, "slab_gap_eV": 3.777, "highest_filled_state_shares": {"Si": 0.03, "O": 0.95, "Hf": 0.0, "Ga": 0.0, "Ca": 0.01}, "lowest_empty_state_shares": {"Si": 0.01, "O": 0.49, "Hf": 0.36, "Ga": 0.14, "Ca": 0.01}, "threshold_shift_V": -0.644, "largest_force_left_eV_per_angstrom": 0.104, "dopants": {"Ca": {"effective_coordination_number": 5.22, "oxygen_bond_angstrom": 2.372, "share_of_its_oxygens_on_Si": 0.7, "share_of_its_oxygens_on_Hf": 0.48}, "Ga": {"effective_coordination_number": 3.95, "oxygen_bond_angstrom": 1.852, "share_of_its_oxygens_on_Si": 0.53, "share_of_its_oxygens_on_Hf": 0.47}}, "Si_O_Si_bridges": 39, "oxygens_on_one_Si": 19, "O_O_bonds": 0}, "structure_from_the_learned_potentials": {"cell_angstrom": [10.5, 10.5, 29.0], "elements": "Si O O O O O Si Si Si O O Si O O O O Si O Si O O Si Si O O O Si O O Si O O Si Si O Si O Si O O Si Si Si O O O O O Si O O O O O O O O O Si O O O Si O Si O Si O O O Si O Hf Hf Hf O O O O O O O O O O O O Hf Hf Hf O O Hf Hf Hf O Hf Hf O Hf Hf O O O O O Hf O O O Hf Hf O Hf O O O Hf O Hf O O O O O O O O Hf O O O O O O Hf Hf Hf O Hf O O O O Ga Ga O O Ga Ca Ca O O Ca Ga O Ca O O O O O", "tags": "111000101110100101011000000101000111100011001001010100101011011010010101222211222112211111121122212121211122111121112212211112222212212122211122111111111111111111", "positions_angstrom": [[8.55, 8.724, 10.973], [9.133, 5.314, 10.051], [5.066, 9.443, 10.311], [1.648, 9.165, 5.849], [3.771, 7.743, 5.471], [7.476, 1.032, 6.112], [4.159, 10.482, 14.205], [8.667, 5.42, 8.525], [4.676, 8.513, 16.39], [1.367, 2.859, 14.854], [5.027, 3.094, 11.746], [5.131, 8.196, 6.258], [10.12, 8.337, 10.657], [7.151, 5.95, 8.405], [3.136, 3.356, 7.414], [3.046, 8.054, 15.992], [9.757, 3.975, 6.502], [5.181, 5.944, 12.86], [4.71, 3.02, 7.386], [4.891, 1.469, 14.06], [1.905, 4.431, 9.522], [0.182, 9.459, 6.465], [2.316, 7.725, 6.167], [6.136, 0.165, 8.134], [9.752, 8.157, 6.127], [8.655, 4.036, 7.691], [6.038, 0.501, 6.574], [3.78, 1.16, 10.638], [9.465, 2.635, 5.697], [8.595, 5.891, 11.498], [4.958, 1.707, 6.448], [1.26, 6.576, 5.748], [10.224, 6.617, 6.312], [3.778, 10.081, 11.104], [4.017, 9.953, 12.7], [5.095, 2.083, 10.417], [6.114, 9.884, 19.72], [5.891, 5.716, 7.416], [1.317, 1.88, 8.716], [0.708, 3.971, 7.22], [6.358, 10.232, 9.669], [4.926, 2.954, 13.417], [0.189, 0.71, 8.874], [9.818, 6.382, 7.884], [7.706, 9.359, 9.726], [0.458, 9.828, 8.04], [9.933, 0.17, 5.749], [6.415, 1.148, 10.504], [9.016, 1.282, 6.465], [9.95, 6.071, 12.311], [6.062, 6.858, 6.242], [10.463, 0.511, 10.44], [9.345, 1.273, 8.086], [4.539, 5.926, 8.308], [3.276, 7.097, 10.087], [2.402, 7.455, 7.777], [9.604, 4.118, 14.649], [9.585, 5.311, 5.574], [2.262, 4.222, 14.643], [3.575, 3.729, 13.814], [4.741, 8.423, 7.828], [2.35, 9.456, 10.797], [10.258, 2.595, 14.74], [5.104, 2.772, 8.93], [6.533, 5.338, 13.374], [5.697, 9.625, 5.751], [1.774, 3.389, 8.285], [7.824, 7.294, 11.268], [5.662, 4.224, 6.816], [2.722, 0.034, 14.997], [3.788, 7.325, 8.584], [7.538, 4.882, 12.157], [4.424, 4.522, 23.089], [7.924, 9.775, 23.108], [6.174, 1.858, 21.993], [7.924, 0.743, 21.715], [9.886, 9.829, 19.261], [4.562, 4.928, 17.79], [6.175, 8.48, 23.477], [4.425, 3.269, 21.505], [7.927, 8.524, 21.522], [9.821, 4.559, 19.064], [5.073, 9.457, 15.056], [6.172, 5.669, 23.522], [6.17, 0.424, 23.529], [0.544, 9.522, 13.366], [6.17, 2.107, 19.878], [2.758, 6.034, 17.675], [6.144, 6.096, 18.158], [6.159, 0.807, 18.291], [6.331, 7.373, 19.73], [4.424, 0.742, 21.707], [8.115, 7.698, 15.616], [0.952, 3.194, 19.415], [4.423, 9.776, 23.104], [0.923, 0.743, 21.708], [0.924, 4.524, 23.095], [7.891, 3.54, 19.324], [4.426, 8.522, 21.521], [4.294, 8.793, 19.441], [7.922, 4.522, 23.093], [2.733, 2.217, 19.914], [2.674, 0.426, 23.525], [7.465, 6.118, 14.487], [2.561, 9.796, 19.126], [2.381, 4.582, 19.0], [2.675, 7.112, 22.002], [9.67, 3.23, 23.468], [9.548, 2.09, 19.764], [6.17, 4.618, 19.661], [4.385, 3.435, 19.293], [0.997, 8.568, 19.41], [9.677, 8.482, 23.478], [7.995, 8.804, 19.358], [10.158, 7.216, 15.172], [7.833, 10.156, 17.824], [7.924, 5.998, 21.709], [9.673, 1.861, 21.997], [4.597, 2.062, 17.829], [9.675, 7.113, 22.003], [2.676, 5.671, 23.522], [2.717, 7.356, 19.907], [4.738, 9.799, 17.522], [9.615, 7.371, 19.927], [0.53, 9.951, 16.699], [2.675, 3.23, 23.46], [0.919, 3.27, 21.511], [9.675, 0.425, 23.529], [2.674, 1.859, 21.991], [7.923, 3.27, 21.508], [7.708, 2.179, 17.824], [9.674, 5.67, 23.523], [0.925, 5.995, 21.709], [9.519, 1.98, 16.056], [0.924, 8.521, 21.521], [9.618, 0.901, 17.815], [0.924, 9.777, 23.104], [6.174, 7.113, 22.001], [6.172, 3.228, 23.462], [1.318, 8.98, 15.244], [0.881, 1.921, 17.934], [8.389, 7.437, 17.698], [4.425, 5.995, 21.704], [2.674, 8.483, 23.475], [0.69, 9.678, 11.447], [10.352, 5.735, 14.035], [8.429, 9.762, 12.172], [6.19, 3.79, 14.066], [9.287, 10.352, 13.629], [2.706, 0.79, 17.327], [3.663, 5.336, 11.426], [2.444, 4.941, 16.078], [7.685, 4.91, 17.627], [0.989, 6.563, 9.757], [9.702, 6.257, 18.413], [1.609, 5.317, 13.658], [7.73, 3.546, 15.858], [4.314, 7.428, 17.926], [9.79, 1.6, 13.565], [0.887, 7.017, 17.973], [8.443, 9.461, 14.981], [6.091, 7.573, 16.388]]}, "structure_after_r2SCAN": {"cell_angstrom": [10.5, 10.5, 29.0], "elements": "Si O O O O O Si Si Si O O Si O O O O Si O Si O O Si Si O O O Si O O Si O O Si Si O Si O Si O O Si Si Si O O O O O Si O O O O O O O O O Si O O O Si O Si O Si O O O Si O Hf Hf Hf O O O O O O O O O O O O Hf Hf Hf O O Hf Hf Hf O Hf Hf O Hf Hf O O O O O Hf O O O Hf Hf O Hf O O O Hf O Hf O O O O O O O O Hf O O O O O O Hf Hf Hf O Hf O O O O Ga Ga O O Ga Ca Ca O O Ca Ga O Ca O O O O O", "tags": "111000101110100101011000000101000111100011001001010100101011011010010101222211222112211111121122212121211122111121112212211112222212212122211122111111111111111111", "positions_angstrom": [[8.619, 8.684, 10.903], [9.237, 5.257, 9.996], [5.136, 9.409, 10.261], [1.648, 9.165, 5.849], [3.771, 7.743, 5.471], [7.476, 1.032, 6.112], [4.213, 10.392, 13.932], [8.667, 5.42, 8.525], [4.904, 8.514, 16.048], [1.63, 2.766, 14.609], [5.084, 3.092, 11.669], [5.131, 8.196, 6.258], [10.177, 8.311, 10.555], [7.151, 5.95, 8.405], [3.136, 3.356, 7.414], [3.245, 7.967, 15.713], [9.757, 3.975, 6.502], [5.356, 5.817, 12.787], [4.71, 3.02, 7.386], [5.018, 1.323, 13.762], [1.932, 4.418, 9.523], [0.182, 9.459, 6.465], [2.316, 7.725, 6.167], [6.136, 0.165, 8.134], [9.752, 8.157, 6.127], [8.655, 4.036, 7.691], [6.038, 0.501, 6.574], [3.84, 1.143, 10.566], [9.465, 2.635, 5.697], [8.753, 5.855, 11.427], [4.958, 1.707, 6.448], [1.26, 6.576, 5.748], [10.224, 6.617, 6.312], [3.776, 10.045, 10.899], [3.817, 9.825, 12.496], [5.153, 2.058, 10.375], [6.332, 10.007, 19.314], [5.891, 5.716, 7.416], [1.317, 1.88, 8.716], [0.708, 3.971, 7.22], [6.421, 10.211, 9.641], [5.118, 2.87, 13.316], [0.189, 0.71, 8.874], [9.818, 6.382, 7.884], [7.758, 9.323, 9.673], [0.458, 9.828, 8.04], [9.933, 0.17, 5.749], [6.474, 1.122, 10.491], [9.016, 1.282, 6.465], [10.159, 6.091, 12.145], [6.062, 6.858, 6.242], [10.452, 0.481, 10.434], [9.345, 1.273, 8.086], [4.539, 5.926, 8.308], [3.299, 7.088, 10.098], [2.402, 7.455, 7.777], [9.935, 4.08, 14.36], [9.585, 5.311, 5.574], [2.478, 4.167, 14.5], [3.908, 3.678, 13.967], [4.741, 8.423, 7.828], [2.374, 9.5, 10.393], [10.528, 2.534, 14.415], [5.104, 2.772, 8.93], [6.719, 5.21, 13.248], [5.697, 9.625, 5.751], [1.774, 3.389, 8.285], [7.931, 7.23, 11.217], [5.662, 4.224, 6.816], [2.857, -0.034, 14.841], [3.788, 7.325, 8.584], [7.746, 4.783, 12.05], [4.677, 4.64, 22.657], [8.177, 9.893, 22.676], [6.426, 1.976, 21.561], [8.177, 0.861, 21.283], [10.061, 9.975, 19.02], [4.801, 5.037, 17.358], [6.428, 8.599, 23.045], [4.678, 3.388, 21.072], [8.18, 8.642, 21.09], [10.112, 4.663, 18.702], [5.206, 9.343, 14.642], [6.424, 5.788, 23.09], [6.423, 0.542, 23.097], [0.737, 9.46, 13.197], [6.422, 2.215, 19.459], [2.996, 6.181, 17.374], [6.387, 6.185, 17.788], [6.403, 0.923, 17.883], [6.595, 7.471, 19.336], [4.677, 0.86, 21.275], [8.363, 7.697, 15.304], [1.23, 3.324, 19.0], [4.676, 9.895, 22.672], [1.176, 0.862, 21.276], [1.176, 4.642, 22.663], [8.161, 3.664, 18.947], [4.679, 8.64, 21.089], [4.528, 8.932, 19.041], [8.175, 4.64, 22.661], [2.994, 2.298, 19.469], [2.927, 0.545, 23.093], [7.684, 5.962, 14.351], [2.828, 9.943, 18.798], [2.694, 4.696, 18.704], [2.928, 7.23, 21.57], [9.923, 3.348, 23.036], [9.802, 2.205, 19.369], [6.407, 4.715, 19.244], [4.622, 3.541, 18.866], [1.204, 8.748, 18.899], [9.93, 8.601, 23.046], [8.229, 8.92, 18.974], [10.436, 7.169, 14.915], [8.08, 10.291, 17.465], [8.177, 6.116, 21.277], [9.926, 1.979, 21.565], [4.853, 2.176, 17.4], [9.928, 7.232, 21.571], [2.928, 5.789, 23.09], [2.931, 7.468, 19.432], [4.975, 9.876, 17.095], [9.874, 7.48, 19.499], [0.854, 9.816, 16.715], [2.928, 3.349, 23.028], [1.172, 3.388, 21.079], [9.928, 0.544, 23.097], [2.927, 1.978, 21.559], [8.176, 3.389, 21.076], [7.97, 2.32, 17.449], [9.926, 5.789, 23.091], [1.178, 6.113, 21.276], [9.749, 1.881, 15.681], [1.177, 8.639, 21.089], [9.848, 1.003, 17.542], [1.177, 9.895, 22.672], [6.427, 7.231, 21.569], [6.426, 3.347, 23.03], [1.471, 8.892, 15.101], [1.102, 2.044, 17.529], [8.656, 7.588, 17.317], [4.678, 6.114, 21.272], [2.927, 8.601, 23.043], [0.814, 9.619, 11.282], [10.7, 5.692, 13.804], [8.45, 9.667, 12.144], [6.454, 3.627, 13.901], [9.516, 10.373, 13.406], [2.941, 0.914, 17.004], [3.699, 5.312, 11.411], [2.429, 4.973, 15.891], [8.039, 5.084, 17.311], [1.018, 6.496, 9.719], [9.93, 6.34, 18.005], [1.935, 5.186, 13.352], [8.071, 3.658, 15.555], [4.616, 7.52, 17.571], [10.091, 1.582, 13.201], [1.106, 7.103, 17.552], [8.819, 9.486, 14.844], [6.355, 7.63, 16.023]]}, "run_times": ["melt and quench of 2 cells with the learned potential PET-MAD, 64 runs (162 atoms): 1,924 to 5,153 s each on 4 vCPUs (AMD EPYC, Intel Xeon).", "r²SCAN relaxation, 127 runs (162 atoms): 104 to 951 s each on 16 vCPUs (AMD EPYC, Intel Xeon).", "HSE06 single point, 4 runs (162 atoms): 453 to 1,264 s each on 16 vCPUs (AMD EPYC, Intel Xeon)."]}